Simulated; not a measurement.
{"formula": "ScAl3C3", "space_group": "P6_3/mmc", "property": "band gap under pressure", "method": {"name": "r²SCAN, from cells of slightly less and more volume with the shape and atoms relaxed, at 0 K", "program": "dft", "known_error": "In our tests of r²SCAN on nine mostly stiff crystals without moments, the gap's dE/d ln V was on average 1.0 eV from the measured one and its dE/dP 7 meV per GPa, though a soft crystal's error per GPa can be many times that."}, "notes": ["The remaining notes are on the crystal's structure and ground state.", "In an intermetallic compound, boride, carbide or silicide of a transition metal, the gap in r²SCAN can be too wide as well as too narrow."], "caution": "Some of these results are doubtful; see the notes after them.", "values": {"gap_slope_with_pressure_meV_per_GPa": -6.2, "gap_slope_with_log_volume_eV": 1.1, "least_direct_gap_slope_with_log_volume_eV": 0.19, "hydrostatic_bulk_modulus_GPa": 176}, "structure": {"cell": {"a": 3.346, "c": 16.722}, "sites": [["Sc", "2a", 0, 0, 0], ["Al", "2c", "1/3", "2/3", 0.25], ["Al", "4f", "1/3", "2/3", 0.6295], ["C", "2d", "1/3", "2/3", 0.75], ["C", "4f", "1/3", "2/3", 0.0869]], "relaxed_in": "r²SCAN", "starting_structure": "a measured one from the Crystallography Open Database"}, "ground_state": {"method": "r²SCAN", "program": "dft", "energy_above_hull_meV_per_atom": 0, "band_gap_eV": 0.29, "magnetic_order": "none"}, "notes_on_the_results": {"notes": ["With 1% less and more volume (steps of 0.01 in ln V), and the shape and atoms relaxed, the pressure changes by +1.80 and −1.73 GPa, which is a bulk modulus of 176 GPa. Each 1% of volume changes a by 0.30% and c by 0.41%.", "The r²SCAN gap changes by −11 meV when squeezed and by +11 meV when stretched, so dE/d ln V is 1.10 eV and dE/dP is −6.2 meV per GPa.", "The least direct gap changes by −2 meV when squeezed and by +2 meV when stretched, so its dE/d ln V is 0.19 eV and its dE/dP is −1.1 meV per GPa.", "A slope of under 1 eV in the volume is within the method's error, so even its sign is unsure."]}, "run_times": {"this_property": ["r²SCAN relaxation in a fixed cell, 5 runs (14 atoms, 363 k-points): from 5 s (1 step) to 10 s (3 steps) on 16 vCPUs, summing to 36 s.", "r²SCAN single point with band energies, 3 runs (14 atoms, 162 k-points, bands at 97 k-points): 4 to 5 s each on 16 vCPUs, summing to 13 s.", "Together these used 13 vCPU-minutes."]}}